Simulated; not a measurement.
{"formula": "YCo2RhB2", "space_group": "Cmmm", "property": "magnetic ground state among collinear orders", "method": {"name": "r²SCAN", "program": "dft", "known_error": "On metals of V to Ni other than oxides and halides in our tests, it told rightly whether a magnet has a net moment or is an antiferromagnet in 82 of 96, made strong magnets' net moments 14% too large on average, and gave moments to 13 of 22 that have no magnetic order. Its competing phases and elements may have used any of our builds. Put on one zero, their energies agreed within 0.13 meV per atom in nine of ten, but about one magnetic run in fifty ended in another state."}, "notes": ["The moments are spins alone, and a site's is that within a sphere whose radius is about 0.4 of its atom's shortest bond.", "r²SCAN puts the magnetic metals Cr, Fe and Co too low in energy beside many of their compounds, so one that has been made can seem unstable, most of all where that element is among its competing phases.", "Plain r²SCAN's moments in the antiferromagnetic metals that we tested were about right where the measured ones are large, but 1 to 2 μB too high where those are about 2 μB or less. Plain r²SCAN also gives moments, small or large, to many metals that have no magnetic order."], "caution": "Some of these results are doubtful; see the notes after them.", "values": {"magnetic_order": "antiferromagnetic", "kind_of_order_is_decided_in_this_method": true, "net_moment_μB_per_formula_unit": 0.0, "site_moments_μB": {"Co": [0.72, -0.72]}, "list_of_orders": [{"order": "the ground state's order (spins opposed in all of the Co–Co pairs at 2.54 Å and none at 4.54 Å)", "energy_meV_per_magnetic_atom": -26}, {"order": "spins opposed in half of the Co–Co pairs at 2.54 Å and half at 4.54 Å", "energy_meV_per_magnetic_atom": -15.9}, {"order": "spins opposed in all of the Co–Co pairs at 2.54 Å and all at 4.54 Å", "energy_meV_per_magnetic_atom": -13.7}, {"order": "spins opposed in none of the Co–Co pairs at 2.54 Å and all at 4.54 Å (0.6 μB on Co)", "energy_meV_per_magnetic_atom": -6.9}, {"order": "parallel spins (0.5 μB on Co)", "energy_meV_per_magnetic_atom": 0}]}, "structure": {"cell": {"a": 5.08, "b": 9.074, "c": 3.004}, "sites": [["Y", "2a", 0, 0, 0], ["Co", "4f", 0.25, 0.25, 0.5], ["Rh", "2c", 0.5, 0, 0.5], ["B", "4i", 0, 0.3207, 0]], "relaxed_in": "r²SCAN", "starting_structure": "a calculated one, made by putting other elements into a structure from the Materials Project or the Crystallography Open Database and relaxing it with the learned potential PET-OMat"}, "ground_state": {"method": "r²SCAN", "program": "dft", "energy_above_hull_meV_per_atom": 31}, "notes_on_the_results": {"notes": ["By their coarse meshes of k-points, the list's energies can be several meV off.", "Spins are opposed in all of the Co–Co pairs at 2.54 Å and in none at 3.00 Å. The spins form alternating (100) layers, 2.5 Å apart.", "This is the lowest state found from ten collinear starts. The list's distances and energies, per Co, are from rougher runs with fewer k-points, on the structure relaxed from parallel spins. With the two compared states relaxed and with the full k-points, this state lies 25 meV per Co below parallel spins. The list leaves out the state without moments, which lies at +22."]}}